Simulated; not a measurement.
{"formula": "Ti8Sn2Sb", "space_group": "C2/m", "property": "Bader charges", "method": {"name": "r²SCAN, with Bader's analysis of the density", "program": "our DFT code", "known_error": "In our tests on over 100 crystals, our DFT code's and VASP's mean charges of an element differed by 0.01 e in the median, and by about 0.3 e at most, in perchlorates, where our DFT code's match a calculation with all the electrons."}, "notes": ["Sites are numbered by element in the order of the structure's list, and are given only where an element's atoms differ by 0.05 e or more.", "A Bader charge is not an oxidation state: in a salt it's usually smaller, and in an alloy it also counts how the atoms share the space.", "Our own script averages the atoms' charges, and gives any maximum of the density on a bond between two like atoms of a non-metal or metalloid to those atoms.", "Electrons between the atoms, as in an electride, count as an atom's unless the density has a maximum there.", "The values leave out spin–orbit coupling.", "The remaining notes are on the crystal's structure and ground state.", "r²SCAN can give a metal moments that are too large, or that the real one lacks, and can choose the wrong order."], "structure": {"cell": {"a": 16.027, "b": 4.758, "c": 5.295, "beta": 94.31}, "sites": [["Ti", "4i", 0.0888, 0, 0.5352], ["Ti", "4i", 0.1731, 0, 0.1029], ["Ti", "4i", 0.2664, 0, 0.6664], ["Ti", "4i", 0.4542, 0, 0.7289], ["Sn", "4i", 0.3507, 0, 0.2088], ["Sb", "2a", 0, 0, 0]], "relaxed_in": "r²SCAN", "starting_structure": "a calculated one from the Alexandria database"}, "values": {"mean_charges_e": {"Ti": 0.56, "Sn": -1.47, "Sb": -1.52}, "charges_of_unlike_sites_e": {"Ti1": 0.52, "Ti2": 0.48, "Ti3": 0.61, "Ti4": 0.62}, "mean_basin_volumes_Å3": {"Ti": 14.8, "Sn": 27.7, "Sb": 27.7}}, "ground_state": {"method": "r²SCAN", "program": "our DFT code", "energy_above_hull_meV_per_atom": 47, "magnetic_order": "antiferromagnetic"}, "run_times": {"this_property": ["Our DFT code, r²SCAN single point with Bader charges (11 atoms, 450 k-points, spin-polarised): 88 s on 16 vCPUs (AMD EPYC)."]}}